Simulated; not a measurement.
{"property": "binding of a point defect to a dislocation", "host": "GaSb", "host_structure": "zinc-blende", "dislocation": "30° Shockley partial", "burgers_vector": "1/6⟨112⟩, 2.50 Å long", "line": "⟨110⟩", "glide_plane": "{111}", "core": "Ga core", "form": "glide set, with its core atoms paired along the line", "defect": "S in place of Sb", "series": ["Substitutes for Sb, and its vacancy, at the 30° Shockley partial (Ga core) in GaSb, by defect", "S in place of Sb at the dislocations of GaSb, by dislocation"], "definition": "The defect's energy in the perfect crystal less that at its best place found at the core, each over the same cell without it, so that a positive value means attraction. The defect is defined by the atoms added and removed, and may take any shape. The main value has the Fermi level at the middle of each method's own gap, and on each side the charge that HSE06 makes stable there, among those found. The cores' own bands keep their filling.", "cell": "A periodic cell of 576 atoms, 17.3 Å long along the line, has two straight dislocations of opposite sign, joined by a ribbon of intrinsic stacking fault. Each lies 21 Å from the nearest other, and the cell was strained to cancel its mean stress, except along the line. The two cores are chemically unlike, and can carry opposite charges, which shifts each one's electrostatic potential. One dislocation takes the defect.", "method": "Plane-wave PAW DFT in our DFT code, at 0 K, with no vibrations or spin–orbit coupling. Every run has a cutoff of 330 eV (the middle of its fade, and below the program's default for many elements), with our DFT code's larger frozen core for Sb, and Gaussian smearing of 0.01 eV. r²SCAN relaxed the structures, at its own lattice. The values in HSE06 and a dielectric-dependent r²SCAN hybrid (6.4% exact exchange, which is 1/ε∞ in r²SCAN) are single points on those. Each supercell's energy follows our DFT code's search for lower electronic states, magnetic ones included. The reference is a perfect supercell of 576 atoms with the same length along the line. Forces are under 0.02 eV/Å, at the k-point (¼, ¼, ¼). Charged cells have Kumagai and Oba's correction, with r²SCAN's static permittivity (a mean of 16.8), and the two cells are aligned by the potential at the atoms farthest from the cores. A charge counts only where our own test finds its carriers bound to the defect, and not spread through the cell or along a core. A carrier that only a hybrid's own relaxation would trap is missed.", "search": "At the core the learned potential PET-MAD made 68 relaxations, from unlike sites and from random leaps. At each charge of the main search another learned potential relaxed 48 starts. DFT relaxed 15 structures: the lowest of those and some sites picked for their strain or bonding, and at other charges its own lowest and some with a bond opened. The perfect crystal was searched likewise, with 5 in DFT.", "known_errors": "This kind of calculation missed its small check against measurements. In Si, r²SCAN binds neutral O 44% and neutral B 90% more strongly than measured, and neutral Au 53% more weakly, though measurements average over sites. A weaker check of sites, mostly against images of nitride alloys, passed with 9 of 10: in eight cases in GaN, AlN and diamond (four from one experiment) r²SCAN puts the solute on the observed side of the core, as its size alone would, and in GaN it picks the dislocation that gathers more Al, but not the one that gathers more Mg. Binding energies in other hosts, and the charge levels, are unchecked. In 15 repeats, a cell with 1.8 times the atoms changed r²SCAN's binding by 0.025 eV (3%) on average, and by up to 0.08 eV (20%) for a charged dopant in GaAs. In 5, a longer line changed it by 0.016 eV (1%) on average. In 29 random cases, two searches from different seeds, one twice as wide and neither with exchanges of atoms, gave main values within 0.05 eV in 25. For a vacancy and an interstitial in SiC they differed by 0.6 and 0.7 eV (19 and 66%). In 6 cases the energy at some charge differed by over 0.1 eV, so the other charges and the levels are less sure. On 67 bindings in 14 semiconductors, r²SCAN in VASP differed by 0.024 eV (2%) on average, and at most by 0.18 eV (43%), for Cu in InP. That leaves out five in which VASP ended in another spin state, and those in which it gave no value. In 58 tests of r²SCAN, PBEsol and RPBE on small cells, these settings gave forces within 0.5% of those at 600 eV with the default cores.", "doubts": ["A charged defect's binding here includes the electrostatic potential of a charged line, which depends on the distance to the other core, and in a real crystal on its screening.", "Some of these results are doubtful; see the notes after them."], "charge": {"at_the_core": 1, "in_the_perfect_crystal": 1}, "binding_energy_eV": {"r²SCAN": 0.47, "HSE06": 0.5, "dielectric-dependent r²SCAN hybrid": 0.49}, "agreement": "All find attraction. They span 0.03 eV, or 6% of their mean size.", "by_charge": {"+1": {"r²SCAN at the core": "4 Ga at 2.48–2.55 Å, 0.0 μB", "r²SCAN in the perfect crystal": "4 Ga at 2.54–2.55 Å, 0.0 μB", "binding_eV": {"r²SCAN": 0.47, "HSE06": 0.5}}, "0": {"r²SCAN at the core": "leaves electrons in a band", "r²SCAN in the perfect crystal": "leaves electrons in a band"}, "−1": {"r²SCAN at the core": "leaves electrons in a band", "r²SCAN in the perfect crystal": "3 Ga at 2.40–2.41 Å, 0.0 μB, and metastable, as freeing carriers to a band gains 0.87 eV"}}, "charge_levels": {"about": "Transitions between the charges that count, in eV above the perfect crystal's valence edge, so with no shallow, hydrogen-like ones. HSE06 has only the charges that r²SCAN makes stable in or near its gap, at the core or in the crystal. The core's are given only within the window in which the clean core stays neutral, as judged by the clean array's bands and by opening a bond to trap two carriers.", "r²SCAN": {"crystal's_gap": 0.42, "in_the_perfect_crystal": "none found", "window": [0.09, 0.36], "at_the_core": "none found", "binding_eV_with_the_Fermi_level_at_the_window's_ends": [0.47, 0.47]}, "HSE06": {"crystal's_gap": 0.78, "in_the_perfect_crystal": "none found", "window": [0.1, 0.69], "at_the_core": "none found", "binding_eV_with_the_Fermi_level_at_the_window's_ends": [0.5, 0.5]}}, "by_place": {"about": "r²SCAN's binding at each unlike place that it relaxed, with the charge +1 there and in the perfect crystal.", "columns": ["x from the core's middle (Å)", "y", "the clean site's volume (% over the crystal's)", "nearest atoms", "binding (eV)"], "rows": [[0.0, 3.2, 0.3, "4 Ga at 2.48–2.55 Å", 0.47], [0.1, 3.2, 0.5, "4 Ga at 2.45–2.65 Å", 0.46], [-2.3, -0.5, 0.4, "4 Ga at 2.46–2.63 Å", 0.42], [2.4, -0.5, 1.1, "4 Ga at 2.46–2.64 Å", 0.4], [-1.2, 6.7, -2.5, "4 Ga at 2.47–2.56 Å", 0.32], [2.3, -0.5, 9.8, "4 Ga at 2.51–2.74 Å", 0.06], [-0.3, -4.1, 3.8, "3 Ga at 2.40–2.48 Å", 0.02], [9.5, -11.2, 0.1, "4 Ga at 2.53–2.57 Å", -0.01, "between the dislocations"]]}, "structures_in_r²SCAN": {"about": "Of the main states. Atoms are given in Å from the guest, with z along the line, and at the core y normal to {111}. The crystal's nearest neighbours are 2.66 Å apart. A Löwdin charge depends on its basis, and suits only a comparison of the two places.", "clean_core": {"period_ang": 8.67, "in_8.67_ang_of_line": {"rings_of_3_4_5_or_7_atoms": {"5": 3}, "atoms_without_their_four_usual_neighbours": {"Ga bonded to 1 Ga and 3 Sb": 2}}, "shortest_and_longest_bonds_ang": {"Ga–Sb": [2.61, 2.76], "Ga–Ga": [2.51, 2.51]}, "least_and_greatest_bond_angle_deg": [87, 130]}, "at_the_core": {"ang_from_the_core's_middle": 3.2, "side": "the extra half-plane's (compressed)", "clean_site's_Voronoi_volume_percent_over_the_crystal's": 0.3, "clean_site's_neighbours": {"Ga": 4}, "electron's_potential_energy_at_the_clean_site_over_the_far_atoms'_eV": 0.29, "nearest_atoms": "4 Ga at 2.48–2.55 Å", "ang_off_its_site": 0.08, "host_atoms_that_moved_over_0.3_bonds": 0, "Lowdin_charge_e": -0.1, "moment_added_to_the_cell_muB": 0.0, "charge_correction_eV": 0.05, "atoms": ["S 0.00 0.00 0.00", "Ga 2.36 0.74 -0.23", "Ga -1.12 0.71 -2.11", "Ga -1.17 0.86 2.08", "Ga 0.00 -2.42 0.80", "Sb 3.63 -0.21 1.86", "Sb -3.60 -0.17 -2.01", "Ga 0.08 -2.51 3.33", "Sb 2.08 -3.61 -0.49", "Sb -1.18 3.37 -2.20", "Sb 2.48 3.39 -0.21", "Sb 0.06 -0.04 4.21", "Sb -1.22 3.47 2.06", "Sb -3.60 -0.21 2.25", "Sb -2.27 -3.67 0.24", "Sb 3.62 -0.15 -2.44", "Sb 0.06 -0.11 -4.40"]}, "in_the_perfect_crystal": {"nearest_atoms": "4 Ga at 2.54–2.55 Å", "ang_off_its_site": 0.0, "host_atoms_that_moved_over_0.3_bonds": 0, "Lowdin_charge_e": -0.11, "moment_added_to_the_cell_muB": 0.0, "charge_correction_eV": 0.05, "atoms": ["S 0.00 0.00 0.00", "Ga 2.40 0.85 0.00", "Ga 0.00 -2.54 0.00", "Ga -1.20 0.85 -2.08", "Ga -1.20 0.85 2.09", "Sb -1.22 3.51 -2.13", "Sb -1.22 3.51 2.13", "Sb -3.72 -0.02 -2.13", "Sb -3.72 -0.02 2.13", "Sb 1.25 -3.49 2.16", "Sb -2.49 -3.49 0.00", "Sb 2.46 3.51 0.00", "Sb 3.71 -0.01 2.16", "Sb 1.25 -3.49 -2.16", "Sb 3.71 -0.01 -2.16", "Sb 0.02 -0.01 -4.30", "Sb 0.02 -0.01 4.30"]}}, "notes_on_the_results": {"doubts": ["Our DFT code warned of gap_may_close in HSE06 and the dielectric-dependent r²SCAN hybrid."]}, "run_times": ["r²SCAN relaxation of the host alone in the dipole's cell, with a search for lower electronic states, in our DFT code (576 atoms): 65 s on one H100.", "a search of a defect's sites and shapes, with the learned potential PET-MAD, 2 runs (576 atoms): 202 to 230 s each on 16 vCPUs (AMD EPYC).", "r²SCAN relaxation of the defect in the dipole's cell, with a search for lower electronic states, in our DFT code, 15 runs (576 atoms): 60 to 143 s each on one H100.", "relaxations with a learned potential, and not DFT, 6 runs (576 atoms): 4 to 8 s each on one shared H100.", "HSE06 single point of the defect in the dipole's cell, with a search for lower electronic states, in our DFT code, 2 runs (576 atoms): 142 s each on one H100.", "HSE06 single point of the host alone in the dipole's cell, with a search for lower electronic states, in our DFT code (576 atoms): 136 s on one H100.", "r²SCAN relaxation of carriers that the clean core traps, in the dipole's cell, with a search for lower electronic states, in our DFT code, 2 runs (576 atoms): 66 to 72 s each on one H100.", "HSE06 single point of carriers that the clean core traps, in the dipole's cell, with a search for lower electronic states, in our DFT code (576 atoms): 133 s on one H100.", "dielectric-dependent r²SCAN hybrid single point of the defect in the dipole's cell, with a search for lower electronic states, in our DFT code (576 atoms): 177 s on one H100.", "dielectric-dependent r²SCAN hybrid single point of the host alone in the dipole's cell, with a search for lower electronic states, in our DFT code (576 atoms): 178 s on one H100.", "r²SCAN relaxation of the host alone in the perfect supercell, with a search for lower electronic states, in our DFT code (576 atoms): 57 s on one H100.", "r²SCAN relaxation of the defect in the perfect supercell, with a search for lower electronic states, in our DFT code, 5 runs (576 atoms): 59 to 178 s each on one H100.", "HSE06 single point of the defect in the perfect supercell, with a search for lower electronic states, in our DFT code (576 atoms): 149 s on one H100.", "HSE06 single point of the host alone in the perfect supercell, with a search for lower electronic states, in our DFT code (576 atoms): 136 s on one H100.", "dielectric-dependent r²SCAN hybrid single point of the defect in the perfect supercell, with a search for lower electronic states, in our DFT code (576 atoms): 172 s on one H100.", "dielectric-dependent r²SCAN hybrid single point of the host alone in the perfect supercell, with a search for lower electronic states, in our DFT code (576 atoms): 161 s on one H100."]}